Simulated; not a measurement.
{"reaction": "[PtCl(OH)₃(H₂O)₂] + 2 H⁺ + 2 e⁻ ⇌ [PtCl(OH)(H₂O)₂] + 2 H₂O", "what": "Reduction of Pt(IV) with 1 × chloride, at a net charge of 0, to Pt(II), with a proton for each electron", "ligand": {"name": "chloride", "as_a_neutral_molecule": "HCl", "SMILES_without_its_movable_protons,_and_with_its_donors_numbered": "[Cl-:1]"}, "about": "An equilibrium in water at 25 °C and infinite dilution, of the sort that decides what wet etches, cleans and polishes dissolve and keep in solution. A complex here has one central atom, and is given in its lowest form found, with whatever number of bound waters that has. Ions and ligands are crossed to fill series, so many of these species would really precipitate, polymerise or react further, or form too slowly to be seen, and none of that is considered.", "series": ["Reduction of M(IV) with 1 × chloride, at a net charge of 0, to M(II), with a proton for each electron", "Reduction of Pt(IV) with 1 × L, at a net charge of 0, to Pt(II), with a proton for each electron", "Reduction of Pt(IV) with n × chloride, at a net charge of 0, to Pt(II), with a proton for each electron", "Reduction of Pt(IV) with 1 × chloride, at a net charge of q, to Pt(II), with a proton for each electron"], "method": {"solvent": "There are two models of the water, both inside a continuum. The fuller one gives each solute 12 explicit outer waters, beyond any that are bound to its centre. The other has no outer waters. The continuum has no hydrogen bonds, and hydrates small or highly charged ions too weakly, so without outer waters a reaction that neutralises charge is often too favourable by many powers of ten.", "structures": "The learned potential OrbMol-v2, with a cheap continuum and corrections from DFT, searched the number of bound waters, the donors, the protons' places, the shape and the conformation. The lowest forms were then relaxed in B3LYP-D4 by PySCF, in C-PCM water with SMD's radii, with def2-SVP on H to F, def2-TZVP on heavier atoms (less the main groups' f functions), and diffuse functions on N, chalcogens and halogens. They were ranked by their free energy in ωB97M-V, the main method, less 8 kJ/mol for each bound water, which is our estimate of its gain from outer waters. The lowest was given outer waters, as were any close second and any likely form with one or two more bound waters, which may last only among outer ones. The lowest of those was then taken, by that method and the potential's vibrations, or by DFT's own where those were in doubt. It's used in every method. The model with no outer waters uses the form from which that cluster was begun, which needn't be its own lowest. Except under its clusters, a species is described below as it is with no outer waters.", "outer_waters": "The learned potential searched about 250 arrangements of the outer waters on that form, and B3LYP-D4 relaxed the whole of the likeliest cluster in which the solute keeps its protons and ligands. Its vibrations are from one-sided differences of DFT's forces, less the potential's estimate of their anharmonic error. A solute X has the chemical potential of X(H₂O)₁₂, less that of (H₂O)₁₂ at a twelfth of the liquid's concentration. One minimum so stands for the liquid's many arrangements. Bound waters may come off as it relaxes, which leaves more than 12 outer ones, and those further ones are subtracted at water's own chemical potential. The solute's conformation isn't searched again among the waters, so it may keep an inner hydrogen bond that they would really open. A free ligand, or an ion with only water's ligands, usually has the mean of two or three independent searches. Any CCSD(T) value with outer waters is ωB97M-V's, plus what CCSD(T) changes in the reaction without them, in which each proton is for this counted as H₃O⁺ less H₂O. There is none if a species has another form among the waters.", "free_energies": "All methods share the terms for nuclear motion: a rigid rotor with B3LYP-D4's unscaled harmonic vibrations, from differences of its forces, with Grimme's free-rotor entropy for modes under about 100 cm⁻¹. Small imaginary wavenumbers, which waters' nearly free turns often give, count as real. The terms include the spin's multiplicity and the symmetry number, which for a complex and its clusters is that of its donors on the nearest ideal polyhedron, halved if it's chiral and its ligand isn't. A linear complex has the whole molecule's, if that is larger. Other forms, conformers and orbital degeneracy aren't counted. Solutes are at 1 mol/L, and water is the pure liquid.", "energies": "Final energies are single points by PySCF, in the def2-TZVPD basis with density fitting, in SMD's continuum of water at 25 °C, with SMD18's radii for Br and I and at least 2 Å for each metal. Elements past Kr have def2's scalar-relativistic core potentials, and there is no other relativity, no spin–orbit coupling and no counterpoise correction. The second continuum is C-PCM, with 1.2 times the van der Waals radii (1.32 Å for H, and at least 2.4 Å for metals) and no surface tensions. The values in a vacuum are on the same structures. There most ions with two or more negative charges don't bind their last electrons, which only the basis holds in. CCSD(T) is a composite estimate of its basis limit in a vacuum, with ωB97M-V's solvation energy added: Hartree–Fock in quadruple zeta, MP2's correlation extrapolated from triple and quadruple zeta (both by PySCF), and Psi4's DLPNO-CCSD(T) less its local MP2 in triple zeta, with its normal cut-offs, but for a tight one on pairs and looser ones on triples. The bases are jun-cc-pV(n+d)Z for H, B to F and Al to Cl, cc-pwCVnZ for the d block, and aug-cc-pwCVnZ less its highest diffuse shell for the heavier p block, with core potentials from Cu on. The d block's outer cores and the heavier p block's d shells are correlated, and other cores are frozen. On 14 small reactions of ours, the local approximation was 0.014 eV (0.6% of their mean size) from canonical CCSD(T) on average, and at most 0.04 eV (3%), and bound every complex a little too weakly.", "water": "With outer waters, a water molecule's chemical potential is the step from (H₂O)₁₂ to (H₂O)₁₃, by the means of about 16 searches of each. Without them, it's that of one molecule in the continuum, at 55.34 mol/L.", "electrons": "The electron is at the standard hydrogen electrode, with H₂ gas at 1 bar calculated in the same method.", "properties": "Charges, spins and Wiberg's bond orders are of ωB97M-V's orbitals in SMD, in intrinsic atomic orbitals that are built on the free atoms' Hartree–Fock orbitals. The frontier levels are that calculation's too, where the lowest empty one is often a diffuse state, and the dipole is about the centre of mass.", "tests": "Of 464 species that were searched again with twice the starts, 13 came out over 14 kJ/mol lower with outer waters, which is 2.5 powers of ten in a constant, and 13 as much higher. The largest fall was 25 kJ/mol. Of 925 searches of outer waters on ions that had several, 1 ended over 25 kJ/mol above their middle one, or the lower of two. Such a stray is left out, but wouldn't be noticed in a complex with a ligand, which nearly always has only one. In 189 reactions with no outer waters, ωB97M-V/def2-QZVPPD was 2.9 kJ/mol from the main method on average (4.2% of their free energies' mean size). In 189 reactions with no outer waters, ωB97M-V by Psi4 was 0.9 kJ/mol from the main method on average (1.3% of their free energies' mean size).", "runs": "The runs below include those on rival forms, whose warnings needn't apply to the forms that are used."}, "results": [{"model": "with 12 outer waters", "equation": "[PtCl(OH)₃(H₂O)₂] + 2 H⁺ + 2 e⁻ ⇌ [PtCl(OH)(H₂O)₂] + 2 H₂O", "known_error": "Against 76 potentials that were measured, or follow from measured constants, ωB97M-V's values with 12 outer waters were 0.20 V off on average (34% of their mean size), with a mean error of +0.12. The other methods' average misses were: PBE0-D3(BJ) 0.19, r²SCAN-D4 0.31, CCSD(T) 0.08 (on 12). Between like-charged cases that differ only in the ion or the ligand, the 104 changes were off by 35% of their measured mean size, and 96% of the 83 of 0.2 V or more had the right sign. Within one oxidation state, the 46 changes were off by 14% of their measured mean size, and 100% of the 35 of 0.2 V or more had the right sign. The check of ωB97M-V, whose marks were 0.3 V, 50% and 85%, was passed. For the 4 with this case's charges, the mean error was +0.08. For the 6 with this ligand, the mean error was +0.02, with a standard deviation of 0.19. Too few have this ion to give an error for those.", "scatter": "Independent searches of one solute's outer waters scatter by about 6 kJ/mol, which here is a standard deviation of about 0.04 in the value.", "standard potential against the hydrogen electrode, in V": {"ωB97M-V": 0.94, "PBE0-D3(BJ)": 0.91, "r²SCAN-D4": 0.61, "CCSD(T)": 0.92}, "agreement": "The 4 methods agree in sign, and span 0.33, or 35% of ωB97M-V's value. They share the structures and the model of the water, whose errors aren't in that spread."}, {"model": "with no outer waters", "equation": "[PtCl(OH)₃(H₂O)₂] + 2 H⁺ + 2 e⁻ ⇌ [PtCl(OH)(H₂O)₂] + 2 H₂O", "known_error": "Against 76 potentials that were measured, or follow from measured constants, ωB97M-V's values with no outer waters were 0.47 V off on average (83% of their mean size), with a mean error of +0.43. The other methods' average misses were: PBE0-D3(BJ) 0.36, r²SCAN-D4 0.27, LC-ωPBE-D3(BJ) 0.44, CCSD(T) 0.29 (on 12). Between like-charged cases that differ only in the ion or the ligand, the 104 changes were off by 29% of their measured mean size, and 99% of the 83 of 0.2 V or more had the right sign. Within one oxidation state, the 46 changes were off by 18% of their measured mean size, and 100% of the 35 of 0.2 V or more had the right sign. The check of ωB97M-V, whose marks were 0.3 V, 50% and 85%, was missed. For the 4 with this case's charges, the mean error was +0.25. For the 6 with this ligand, the mean error was +0.51, with a standard deviation of 0.38. Too few have this ion to give an error for those.", "standard potential against the hydrogen electrode, in V": {"ωB97M-V": 1.15, "PBE0-D3(BJ)": 1.1, "r²SCAN-D4": 0.82, "LC-ωPBE-D3(BJ)": 1.14, "CCSD(T)": 1.13}, "agreement": "The 5 methods agree in sign, and span 0.33, or 29% of ωB97M-V's value. They share the structures and the model of the water, whose errors aren't in that spread.", "in_another_continuum": {"ωB97M-V in C-PCM": 1.15}}], "change_per_unit_of_pH_V": -0.059, "free_energy's_parts_kJ_per_mol, with H₂ as the reductant": {"ωB97M-V energy in a vacuum": -165.9, "ωB97M-V SMD solvation": -47.0, "B3LYP-D4 nuclear motion, with spin and symmetry": -9.9, "total with no outer waters": -222.9, "ωB97M-V change to the model with outer waters": 41.3, "total with 12 outer waters": -181.6}, "species": [{"species": "[PtCl(OH)₃(H₂O)₂]", "spin": "singlet", "spins_tried": ["singlet"], "coordination_number": 6, "shape": "octahedral", "opposite_each_other": ["Cl and OH", "H₂O and OH", "H₂O and OH"], "bonds_to_the_centre": [{"donor": "Cl", "B3LYP-D4_lengths_Å": [2.374], "ωB97M-V_bond_orders": [0.45]}, {"donor": "OH", "B3LYP-D4_lengths_Å": [1.96, 1.96, 1.993], "ωB97M-V_bond_orders": [0.61, 0.61, 0.5]}, {"donor": "H₂O", "B3LYP-D4_lengths_Å": [2.112, 2.114], "ωB97M-V_bond_orders": [0.27, 0.27]}], "ωB97M-V_charges_e": {"Pt": 1.64, "Cl": -0.58, "OH, on average": -0.49, "H₂O, on average": 0.2}, "most_positive_proton": {"on": "O", "ωB97M-V_charge_e": 0.45, "B3LYP-D4_bond_length_Å": 0.975}, "ωB97M-V_levels_eV": {"highest filled": -9.954, "lowest empty": -0.127}, "ωB97M-V_dipole_D": 6.73, "ωB97M-V_SMD_solvation_energy_kJ_per_mol": -139.5, "CCSD_T1_diagnostic": 0.0174, "B3LYP-D4_zero_point_energy_kJ_per_mol": 245.1, "symmetry_number": 1, "searched": {"relaxations by the learned potential": 264, "constitutions ranked by DFT": 5, "forms that DFT began to relax": 6}, "B3LYP-D4_harmonic_wavenumbers_cm⁻¹": "127 134 138 152 163 181 188 199 219 225 229 247 276 308 321 409 414 562 610 613 660 676 776 800 988 1039 1059 1587 1588 3683 3685 3730 3743 3745 3753 3756", "B3LYP-D4_atoms_Å": "Pt 0.000 0.000 0.000; Cl 0.386 1.874 1.405; O -0.691 1.096 -1.471; O -0.316 -1.624 -1.112; O -1.959 -0.166 0.773; O 0.653 -1.284 1.547; O 1.825 0.120 -0.704; H -0.649 -1.284 -1.960; H 1.877 -0.603 -1.353; H 1.520 -1.672 1.321; H 0.095 1.465 -1.910; H -2.514 0.599 0.534; H 0.794 -0.800 2.382; H -2.395 -0.941 0.371", "its_clusters_with_outer_waters": [{"hydrogen_bonds_given_to_the_outer_waters": 7, "hydrogen_bonds_taken_from_them": 7, "ωB97M-V_charge_on_them_e": 0.03, "B3LYP-D4_bonds_to_the_centre_Å": {"Cl": [2.355], "OH": [1.99, 1.992, 2.02], "H₂O": [2.064, 2.071]}, "ωB97M-V_chemical_potential_less_that_with_no_outer_waters_kJ_per_mol": -37.3}], "the_first_cluster's_B3LYP-D4_atoms_Å": "Pt 0.000 0.000 0.000; Cl -0.328 1.897 1.358; O -0.625 1.009 -1.600; O 0.302 -1.648 -1.129; O -1.946 -0.611 0.357; O 0.566 -1.116 1.641; O 1.882 0.573 -0.302; H -0.128 -1.492 -1.991; H 2.373 -0.212 -0.633; H 1.254 -1.822 1.439; H 0.123 1.561 -1.917; H -2.617 0.139 0.502; H 0.969 -0.567 2.390; H -2.322 -1.177 -0.399; O -0.964 -3.868 -0.261; H -1.373 -3.613 0.597; H -0.468 -3.053 -0.543; O -1.423 -0.824 -3.361; H -1.340 -0.600 -4.299; H -1.154 -0.019 -2.840; O 3.267 1.536 1.791; H 2.765 1.187 1.004; H 4.164 1.182 1.697; O 1.223 -5.261 0.563; H 0.970 -5.850 1.289; H 0.375 -4.842 0.257; O 1.734 2.487 -2.172; H 2.173 2.193 -2.984; H 1.960 1.798 -1.492; O -2.695 2.702 -1.350; H -1.914 2.090 -1.447; H -3.177 2.632 -2.188; O -2.936 -2.145 -1.511; H -2.419 -2.943 -1.276; H -2.491 -1.779 -2.310; O -3.740 1.247 0.657; H -4.601 0.881 0.402; H -3.477 1.850 -0.090; O 1.746 0.194 3.571; H 1.142 0.833 3.981; H 2.362 0.743 3.014; O 2.983 -1.893 -1.236; H 3.070 -2.305 -0.352; H 2.002 -1.914 -1.367; O 2.428 -2.963 1.298; H 2.953 -3.071 2.105; H 2.033 -3.855 1.101; O -2.141 -2.846 2.085; H -2.081 -1.966 1.657; H -1.474 -2.818 2.788"}, {"species": "[PtCl(OH)(H₂O)₂]", "spin": "singlet", "spins_tried": ["singlet"], "coordination_number": 4, "shape": "square planar", "opposite_each_other": ["Cl and H₂O", "H₂O and OH"], "bonds_to_the_centre": [{"donor": "Cl", "B3LYP-D4_lengths_Å": [2.296], "ωB97M-V_bond_orders": [0.56]}, {"donor": "OH", "B3LYP-D4_lengths_Å": [1.978], "ωB97M-V_bond_orders": [0.57]}, {"donor": "H₂O", "B3LYP-D4_lengths_Å": [2.112, 2.115], "ωB97M-V_bond_orders": [0.27, 0.27]}], "ωB97M-V_charges_e": {"Pt": 0.78, "Cl": -0.56, "H₂O, on average": 0.19, "OH": -0.59}, "most_positive_proton": {"on": "O", "ωB97M-V_charge_e": 0.448, "B3LYP-D4_bond_length_Å": 0.974}, "ωB97M-V_levels_eV": {"highest filled": -8.951, "lowest empty": 0.668}, "ωB97M-V_dipole_D": 9.77, "ωB97M-V_SMD_solvation_energy_kJ_per_mol": -124.9, "CCSD_T1_diagnostic": 0.0175, "B3LYP-D4_zero_point_energy_kJ_per_mol": 170.8, "symmetry_number": 1, "searched": {"relaxations by the learned potential": 264, "constitutions ranked by DFT": 4, "forms that DFT began to relax": 6}, "B3LYP-D4_harmonic_wavenumbers_cm⁻¹": "89 101 134 148 165 179 192 213 340 402 405 575 619 622 746 750 958 1589 1593 3707 3712 3768 3776 3778", "B3LYP-D4_atoms_Å": "Pt 0.000 0.000 0.000; Cl -0.627 -1.539 1.585; O 0.132 -1.485 -1.501; O -0.106 1.498 1.287; O 0.616 1.415 -1.442; H -0.066 1.567 -2.120; H -0.455 -2.243 -1.330; H -0.328 1.134 2.158; H 0.770 2.284 -1.029; H 1.028 -1.861 -1.562", "its_clusters_with_outer_waters": [{"hydrogen_bonds_given_to_the_outer_waters": 4, "hydrogen_bonds_taken_from_them": 4, "ωB97M-V_charge_on_them_e": 0.15, "B3LYP-D4_bonds_to_the_centre_Å": {"Cl": [2.315], "OH": [2.008], "H₂O": [2.084, 2.092]}, "ωB97M-V_chemical_potential_less_that_with_no_outer_waters_kJ_per_mol": -14.0}], "the_first_cluster's_B3LYP-D4_atoms_Å": "Pt 0.000 0.000 0.000; Cl -1.561 -1.235 1.181; O 0.201 -1.516 -1.416; O -0.177 1.510 1.312; O 1.415 1.125 -1.054; H 0.975 1.545 -1.861; H 0.479 -2.381 -0.974; H -0.591 1.177 2.123; H 1.742 1.876 -0.474; H 0.984 -1.309 -1.995; O 1.979 2.986 0.743; H 1.212 2.542 1.188; H 1.606 3.822 0.390; O 3.991 -1.646 -4.831; H 4.703 -1.016 -5.017; H 3.496 -1.257 -4.071; O 3.734 -2.996 -1.149; H 4.422 -2.818 -0.491; H 4.198 -3.405 -1.932; O 2.583 -0.955 -2.566; H 2.561 -0.108 -2.079; H 3.050 -1.595 -1.972; O 4.825 -3.919 -3.429; H 4.613 -3.142 -3.997; H 5.807 -3.967 -3.400; O -1.538 3.546 0.201; H -1.073 2.782 0.640; H -0.822 4.186 0.009; O 0.218 2.089 -3.167; H 0.578 2.931 -3.484; H -0.712 2.289 -2.871; O 0.713 -3.207 2.339; H 1.423 -2.686 2.743; H 0.014 -2.553 2.134; O 1.167 -3.723 -0.355; H 1.101 -3.606 0.621; H 2.112 -3.558 -0.578; O 0.682 5.233 -0.357; H 0.856 5.409 -1.296; H 0.743 6.099 0.077; O -2.253 2.497 -2.178; H -2.814 3.137 -2.641; H -2.041 2.917 -1.299; O 7.600 -4.137 -3.238; H 8.039 -3.291 -3.055; H 8.018 -4.455 -4.053"}], "run_times": ["a search by a learned potential (OrbMol-v2, with a cheap continuum), with single points by B3LYP-D4 in C-PCM water in PySCF, 3 runs (3 to 14 atoms): 18 to 111 s each on 8 vCPUs (AMD EPYC).", "relaxation of the likeliest forms by B3LYP-D4 in C-PCM water, in PySCF, 2 runs (10 to 14 atoms): 123 to 360 s each on 8 vCPUs (AMD EPYC, Intel Xeon).", "a search by a learned potential (OrbMol-v2, with a cheap continuum), with single points and forces by B3LYP-D4 in C-PCM water in PySCF, 2 runs (10 to 14 atoms): 98 to 183 s each on 8 vCPUs (AMD EPYC).", "relaxation of the likeliest forms by B3LYP-D4 in C-PCM water, in PySCF, 2 runs (3 to 10 atoms): 17 to 275 s each on 4 vCPUs (AMD EPYC, Intel Xeon).", "vibrations by B3LYP-D4 in C-PCM water, in PySCF, 4 runs (2 to 10 atoms): 5 to 188 s each on 4 vCPUs (AMD EPYC).", "def2-TZVPD single points in PySCF, in four functionals in SMD water, and in ωB97M-V also in C-PCM and a vacuum, 7 runs (2 to 14 atoms): 5 to 393 s each on 4 vCPUs (AMD EPYC, Intel Xeon).", "vibrations by B3LYP-D4 in C-PCM water, in PySCF (14 atoms): 197 s on 16 vCPUs (AMD EPYC).", "a search of outer waters by a learned potential (OrbMol-v2, with a cheap continuum), 2 runs (46 to 50 atoms): 786 to 1,136 s each on 32 vCPUs (AMD EPYC).", "relaxation with outer waters by B3LYP-D4 in C-PCM water, in PySCF, 2 runs (46 to 50 atoms): 695 to 1,131 s each on 16 vCPUs (AMD EPYC, Intel Xeon).", "vibrations with outer waters by B3LYP-D4 in C-PCM water, in PySCF, 4 runs (46 to 50 atoms): 969 to 1,720 s each on 32 vCPUs (AMD EPYC, Intel Xeon).", "def2-TZVPD single points in PySCF, in three functionals in SMD water, 2 runs (46 to 50 atoms): 974 to 1,249 s each on 16 vCPUs (AMD EPYC).", "relaxation by B3LYP-D4 in C-PCM water, in PySCF (2 atoms): 17 s on 4 vCPUs (AMD EPYC)."]}